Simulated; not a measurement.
{"formula": "CaS", "space_group": "P6_3/mmc", "property": "electric field gradients and quadrupole couplings", "method": {"name": "r²SCAN", "program": "dft", "known_error": "In our tests on 74 crystals, 83 quadrupole couplings of various elements lay typically 10% from the measured ones, and within 25% four times in five, though small ones can be far off."}, "notes": ["The gradients are for atoms at rest. Vzz is the tensor's principal value of largest size. A coupling is the size of eQVzz/h, for the isotope's tabulated quadrupole moment Q (Stone, IAEA, INDC(NDS)-0833, 2021).", "The remaining notes are on the crystal's structure and ground state.", "The gap in r²SCAN is typically 20 to 30% too narrow, by our tests."], "structure": {"cell": {"a": 3.959, "c": 6.896}, "sites": [["Ca", "2a", 0, 0, 0], ["S", "2c", "1/3", "2/3", 0.25]], "relaxed_in": "r²SCAN", "starting_structure": "a calculated one from the Alexandria database"}, "values": {"sites": {"Ca": {"Vzz_1e21_V_per_m2": -0.5, "asymmetry": 0.0, "isotope": "43Ca", "quadrupole_coupling_size_MHz": 0.494, "highest_NQR_line_MHz": 0.106}, "S": {"Vzz_1e21_V_per_m2": 1.18, "asymmetry": 0.0, "Vzz_axis": "along c", "isotope": "33S", "quadrupole_coupling_size_MHz": 1.98, "highest_NQR_line_MHz": 0.991}}}, "ground_state": {"method": "r²SCAN", "program": "dft", "energy_above_hull_meV_per_atom": 96, "magnetic_order": "none"}, "notes_on_the_results": {"notes": ["By Löwdin's projections, S's p orbital along the axis of Vzz holds 1.65 electrons, and the two across it 1.66 each on average. These counts move charge from anions to cations, so they compare only between sites with like neighbours, and to about 0.03 electron. In our tests an imbalance of under 0.2 electron followed the gradient poorly.", "The remaining notes are on the crystal's structure and ground state.", "The crystal lies 96 meV per atom above another structure of this formula, a measured one (COD 9008606) in space group Fm-3m."]}, "run_times": {"this_property": ["r²SCAN single point with electric field gradients (4 atoms, 600 k-points): 4 s on 4 vCPUs (AMD EPYC).", "r²SCAN single point (4 atoms, 600 k-points): 4 s on 4 vCPUs (AMD EPYC).", "Together these used 32 vCPU-seconds."]}}